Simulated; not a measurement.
{"property": "how strain changes a hop's barrier", "host": "wurtzite GaN", "formula": "GaN", "defect": "an interstitial Pt", "symbol": "Pt_i", "method": "Plane-wave PAW DFT, in a supercell of 156 sites with one k-point away from Γ, Gaussian smearing of 0.01 eV and no symmetry, at 0 K and without vibrations, dispersion or spin–orbit coupling. The starts are the lowest form and the highest saddle of the lowest path for long-range travel that a search with elastic bands had found in r²SCAN, without strain and with an older build. r²SCAN relaxed the atoms to 0.005 eV/Å without strain, and to 0.01 at each strain of the series. The saddle, to twice those forces, came from a minimum-mode search that tested its curvature and order once but not its ends, and was mostly followed by relaxations across that mode and our own Newton steps along it. HSE06 and PBEsol each moved the atoms again, without strain. Each method has its own lattice and elastic constants, and its cutoff's middle is 570 eV in r²SCAN, 510 eV in HSE06 and 510 eV in PBEsol. Each relaxed cell was searched for lower electronic states. A strained one starts from the unstrained structure and magnetic order, so another form may come lower under strain. Dipoles come from the stress less the perfect supercell's, averaged over the defect's own symmetry.", "known_error": "This kind missed its check against measurements. The main methods missed five measured migration volumes, all small, by 93% of their mean size on average. Only one was in a host with a gap, germanium, where r²SCAN has the right sign but over twice the size. No saddle's anisotropy was checked. A migration volume can depend on the supercell's size, mostly in oxides and Ge. In r²SCAN a larger supercell changed 13 of 77 migration volumes by over 10% and 0.5 Å³, with a median of 19% among those. Ten of them were among the 32 in oxides, and two among the five in Ge.", "definitions": "Strain and stress are positive in tension. The conventional cell's a lies along x and its b in the plane of x and y, and tensors are listed as xx, yy, zz, yz, xz and xy. The elastic dipole is minus the formation energy's slope in the strain, with the atoms' chemical potentials fixed. The relaxation volume is that energy's slope in the pressure, where 1 Å³ is 6.24 meV/GPa. It's the crystal's change of volume at a fixed number of sites. An atom's listed neighbours are only its nearest, and may leave out bonds that are over about a tenth longer. The barrier is the saddle's energy over the lowest form's, which needn't lie beside it, and leaves out the defect's formation. The migration dipole is the saddle's less the mean over the lowest form's orientations, and a positive migration volume means that pressure raises the barrier. Under biaxial strain the crystal is a film on the named plane with a free face, and under uniaxial stress a bar along the named direction with free sides, both by linear elasticity. Slopes are for the printed orientation under each equivalent plane or direction. The series takes at each sign the one that lowers the energy most, as if the defect could turn, and does so for the form and the saddle separately, so it gives the easiest copy of this hop, which needn't be enough for long-range travel. The barrier's slopes hold only while a strain splits the lowest form's orientations by less than kT.", "notes": ["This charge needn't be the stable one at a given Fermi level.", "Without strain, one such path runs only within one plane, or any equivalent one, and the search found none as low that spreads further."], "host_crystal": {"space_group": "P6_3mc", "a_b_c_Å": {"r²SCAN": [3.184, 3.184, 5.184], "HSE06": [3.185, 3.185, 5.178], "PBEsol": [3.183, 3.183, 5.185]}, "volume_per_atom_Å3": {"r²SCAN": 11.38, "HSE06": 11.37, "PBEsol": 11.37}, "bulk_modulus_GPa": {"r²SCAN": 196, "HSE06": 199, "PBEsol": 189}, "elastic_constants_in_r²SCAN_GPa": {"C11": 362, "C12": 133, "C13": 94, "C33": 400, "C44": 98, "C66": 115}, "band_gap_eV": {"r²SCAN": 2.37, "HSE06": 3.22, "PBEsol": 1.89}, "gap_under_pressure_meV_per_GPa": {"r²SCAN": 35.7, "HSE06": 38.6, "PBEsol": 34.9}}, "lowest_form": {"charge": 0, "net_spin_μB": 0, "structure_in_r²SCAN": {"point_group_within_0.1_Å": "m", "in_words": "One Pt lies between the sites, with 2 N at 2.04 to 2.05 Å, 1 Ga at 2.19 Å and 4 Ga at 2.46 to 2.60 Å. One Ga has 2 N at 1.83 to 1.86 Å and 1 Pt at 2.19 Å, and lies 0.72 Å from a site of Ga, which in the perfect crystal has 4 neighbours at a mean 1.95 Å. The host's other largest moves are N by 0.55 Å, N by 0.53 Å and N by 0.30 Å.", "nearest_atoms_Å": ["Ga 0.83 0.47 0.54", "Pt -0.83 -0.47 -0.54", "N 2.15 1.23 -0.48", "N 0.41 0.23 2.33", "N -1.75 1.35 -0.63", "N 0.30 -2.17 -0.63", "Ga -1.38 -2.75 0.21", "Ga -3.08 0.18 0.21", "Ga 0.30 -1.73 -2.52", "Ga -1.35 1.13 -2.52"]}, "Bader_charges_and_volumes_in_r²SCAN": "Pt -0.27 e and 17.8 Å³; Ga +1.39 e and 10.7 Å³; the perfect host's Ga +1.67 e and 9.2 Å³; the perfect host's N -1.67 e and 13.6 Å³", "elastic_dipole_eV": {"r²SCAN": [31.8, 27.0, 25.0, 1.2, 2.1, 4.2], "HSE06": [31.7, 27.1, 25.0, 1.2, 2.1, 4.0], "PBEsol": [30.0, 25.3, 23.9, 1.0, 1.8, 4.1]}, "relaxation_volume_Å3": {"r²SCAN": 22.8, "HSE06": 22.5, "PBEsol": 22.4}}, "saddle": {"charge": 0, "net_spin_μB": 0, "structure_in_r²SCAN": {"point_group_within_0.1_Å": "1", "in_words": "One Pt lies between the sites, with 1 N at 2.04 Å, 2 Ga at 2.24 to 2.27 Å, 2 N at 2.26 to 2.28 Å, 1 Ga at 2.52 Å and 1 Ga at 2.73 Å. One N has 3 Ga at 1.86 to 1.94 Å and 1 Pt at 2.04 Å, and lies 0.81 Å from a site of N, which in the perfect crystal has 4 neighbours at a mean 1.95 Å. The host's other largest moves are Ga by 0.66 Å, Ga by 0.57 Å and N by 0.32 Å.", "nearest_atoms_Å": ["N -0.64 0.74 0.29", "Pt 0.64 -0.74 -0.29", "Ga -0.04 2.29 1.12", "Ga -1.69 -0.60 1.12", "Ga -0.49 0.70 -1.64", "Ga 2.08 -0.73 1.43", "N 1.72 -2.57 0.46", "N 1.85 -0.79 -2.22", "Ga 1.71 -2.60 -1.60"]}, "Bader_charges_and_volumes_in_r²SCAN": "Pt -0.30 e and 18.4 Å³; N -1.47 e and 11.6 Å³", "elastic_dipole_eV": {"r²SCAN": [35.1, 28.6, 23.9, 0.1, 3.7, -5.6], "HSE06": [35.0, 28.3, 24.0, 0.2, 3.7, -5.7], "PBEsol": [32.6, 26.7, 23.1, 0.2, 3.6, -5.1]}, "relaxation_volume_Å3": {"r²SCAN": 23.8, "HSE06": 23.4, "PBEsol": 23.3}}, "hop": {"largest_moves_between_its_ends": "Pt by (0.6, 1.0, -1.2) Å and Ga by (-0.7, 0.4, 0.0) Å", "barrier_eV": {"r²SCAN": 1.17, "HSE06": 1.15, "PBEsol": 1.08}, "migration_dipole_eV": {"r²SCAN": [5.7, -0.8, -1.1, 0.1, 3.7, -5.6], "HSE06": [5.6, -1.1, -1.0, 0.2, 3.7, -5.7], "PBEsol": [5.0, -0.9, -0.8, 0.2, 3.6, -5.1]}, "migration_volume_Å3": {"r²SCAN": 1.0, "HSE06": 0.9, "PBEsol": 0.9}, "slopes_of_the_barrier": {"meV_per_%_of_biaxial_strain": {"(0 0 1)": {"r²SCAN": -55, "HSE06": -50, "PBEsol": -44}}, "meV_per_%_of_strain_under_uniaxial_stress": {"[1 0 0], [0 1 0]": {"r²SCAN": -61, "HSE06": -61, "PBEsol": -54}, "[1 1 0]": {"r²SCAN": 67, "HSE06": 71, "PBEsol": 63}}}, "classical_rates_with_an_assumed_prefactor_of_1e13_per_s": {"at_400_°C": {"log10_of_hops_per_s": {"r²SCAN": 4.3, "HSE06": 4.4, "PBEsol": 4.9}, "factor_at_1_GPa_of_pressure": {"r²SCAN": 0.89, "HSE06": 0.91, "PBEsol": 0.91}, "range_of_the_methods_in_decades": 0.6}, "at_1000_°C": {"log10_of_hops_per_s": {"r²SCAN": 8.4, "HSE06": 8.5, "PBEsol": 8.7}, "factor_at_1_GPa_of_pressure": {"r²SCAN": 0.94, "HSE06": 0.95, "PBEsol": 0.95}, "range_of_the_methods_in_decades": 0.3}}}, "agreement_of_the_methods": "Each of the defect's volumes and slopes has 3 methods. Of the 6 that aren't close to zero, they agree on every sign, and their range is a median 11% of the largest size.", "series_in_r²SCAN": {"hydrostatic_pressure": {"volume_change_%": [-1.5, 0.0, 1.5], "pressure_GPa": [3.05, 0.0, -2.84], "lowest_form": {"change_in_formation_energy_meV": [427, 0, -412], "mean_distance_from_Pt_to_its_2_nearest_N_Å": [2.042, 2.047, 2.052]}, "saddle": {"change_in_formation_energy_meV": [446, 0, -431], "mean_distance_from_Pt_to_its_3_nearest_N_Å": [2.185, 2.194, 2.203]}, "barrier_eV": [1.185, 1.167, 1.147]}, "biaxial_strain_on_(0 0 1)": {"strain_%": [-2.0, -1.0, 0.0, 1.0, 2.0], "stress_GPa": [-9.67, -4.67, 0.0, 4.32, 8.31], "volume_change_per_unit_strain": 1.53, "lowest_form": {"change_in_formation_energy_meV": [970, 478, 0, -462, -909], "mean_distance_from_Pt_to_its_2_nearest_N_Å": [2.028, 2.037, 2.047, 2.057, 2.067]}, "saddle": {"change_in_formation_energy_meV": [1050, 525, 0, -524, -1042], "mean_distance_from_Pt_to_its_3_nearest_N_Å": [2.163, 2.178, 2.194, 2.211, 2.229]}, "barrier_eV": [1.246, 1.214, 1.167, 1.105, 1.033]}, "uniaxial_stress_along_[1 0 0]_unless_another_is_named": {"strain_%": [-1.0, 0.0, 1.0], "stress_GPa": [-3.1, 0.0, 2.98], "volume_change_per_unit_strain": 0.52, "lowest_form": {"direction": ["[0 1 0]", null, "[1 0 0]"], "change_in_formation_energy_meV": [96, 0, -197], "mean_distance_from_Pt_to_its_2_nearest_N_Å": [2.041, 2.047, 2.049]}, "saddle": {"direction": ["[1 1 0]", null, "[1 0 0]"], "change_in_formation_energy_meV": [88, 0, -226], "mean_distance_from_Pt_to_its_3_nearest_N_Å": [2.191, 2.194, 2.199]}, "barrier_eV": [1.158, 1.167, 1.138]}}, "run_times": ["r²SCAN relaxation and search for lower states of the perfect supercell, in the DFT code (156 atoms): 181 s on 8 vCPUs (AMD EPYC).", "r²SCAN relaxation and search for lower states, in the DFT code (157 atoms): 242 s on 8 vCPUs (AMD EPYC).", "r²SCAN relaxations and searches for lower states under strain of the perfect supercell, in the DFT code, 5 runs (156 atoms): 207 to 513 s each on 8 vCPUs (AMD EPYC).", "r²SCAN relaxations and searches for lower states under strain, in the DFT code (157 atoms): 3,162 s on 8 vCPUs (Intel Xeon).", "r²SCAN saddle search and search for lower states, in the DFT code (157 atoms): 828 s on 8 vCPUs (AMD EPYC).", "r²SCAN saddle searches and searches for lower states under strain, in the DFT code (157 atoms): 3,707 s on 8 vCPUs (Intel Xeon).", "HSE06 relaxation and search for lower states of the perfect supercell, in the DFT code (156 atoms): 30 s on one H200.", "HSE06 relaxation and search for lower states, in the DFT code (157 atoms): 28 s on one H200.", "HSE06 saddle search and search for lower states, in the DFT code (157 atoms): 28 s on one H200.", "PBEsol relaxation and search for lower states of the perfect supercell, in the DFT code (156 atoms): 77 s on 8 vCPUs (AMD EPYC).", "PBEsol relaxation and search for lower states, in the DFT code (157 atoms): 92 s on 8 vCPUs (AMD EPYC).", "PBEsol saddle search and search for lower states, in the DFT code (157 atoms): 159 s on 8 vCPUs (Intel Xeon)."]}